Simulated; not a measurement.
{"title": "The residual resistivity of Rh (fcc) with Ar on sites of Rh, 5.8 for each 100 of all its sites", "composition, at.%": {"Rh": 94.2, "Ar": 5.8}, "the perfect crystal": "Rh (fcc), Fm-3m (225)", "series": ["The residual resistivity of Rh (fcc) with Ar on sites of Rh", "The residual resistivity of Rh (fcc) with defects, about 6 for each 100 of all the crystal's sites", "The residual resistivity of metals with Ar on sites of the host, about 6 for each 100 of all the crystal's sites"], "method": "The Kubo–Greenwood formula, summed by our own script on the levels and velocities of plane-wave PAW DFT in VASP 6.6.1, in r²SCAN, PBEsol and LDA, all on structures that PBEsol relaxed at 400 eV on 2×2×2 k-points. Each method has one self-consistent run on each cell, on 8 other inequivalent k-points, at 400 eV, with a Gaussian smearing of 0.1 eV and the PBE PAW datasets Ar and Rh. The runs have no spin, and no moments were tried. A periodic cell conducts perfectly by itself, so each one's conductivity, as a mean over directions, was summed with an added scattering rate η of 0.1 to 0.5 eV (a Lorentzian's half width), and fitted to 1/(ρ + aη) + cη. The result is the cells' mean ρ, and the extrapolation is our own. The atoms are at rest, so it leaves out phonons, as well as grain boundaries, surfaces, spin–orbit coupling and localisation beyond the cell.", "structures found by": "Three supercells of different shapes each had 208 Rh sites. In each, 12 random Rh atoms were replaced by Ar. Each cell was shaken and relaxed on the learned potential PET-MAD, and PBEsol then relaxed its atoms and its cell. The disorder is frozen in, and wasn't annealed. We didn't calculate whether the crystal would hold so much, or would hold it in this form, so a real film may instead have other defects, clusters or a second phase.", "our tests": "We compared about 680 of our results with about 3 defects for each 100 sites, in PBEsol, with the dilute limit by another method and program, which they needn't match exactly. In hosts with ample carriers, about 530 defects with no spin gave a median of 0.99 times that limit, with four fifths between 0.78 and 1.22 times, and all between 0.3 and 2.5. Another 70 weak scatterers, whose limit is under 5 µΩ·cm, gave 0.8 to 2.3 times, and 34 that were run with spin 0.2 to 1.9. In semimetals and other hosts with few carriers, 46 gave 0.1 to 3.3 times. That leaves out the cases that we call unresolved and ten whose guests lay in another place, and no larger amount was compared. The functionals share these errors, so their spread is no bound on them.", "lab check": "This method narrowly passed its lab check on crystals. r²SCAN (or PBEsol, for three with moments) was off by a factor of 1.32 on average, where our limit for passing is 1.35, against the measured residual resistivities of 21 crystals with 2 to 26% of vacancies or solutes. It gave 0.6 to 1.3 times the measured value, but 3.5 times for one nitride whose perfect crystal is unstable. It put in the right order all ten pairs that differ only in amount, and whose measured values differ by over 20%. None had interstitials or exchanged atoms, and none was of NiAl, TiN, Ru, Mo, Rh or Ir.", "results": {"r²SCAN": {"the residual resistivity, in µΩ·cm": 22.9, "the same from each cell alone, µΩ·cm": [22.6, 22.5, 23.5], "the same from η of 0.2 to 0.6 eV, µΩ·cm": 23.3, "the same for the perfect crystal, which should give zero, µΩ·cm": 0.3, "states at the Fermi level, per eV and atom": 1.3, "the perfect crystal's states there": 1.1}, "PBEsol": {"the residual resistivity, in µΩ·cm": 22.8, "the same from each cell alone, µΩ·cm": [22.5, 22.7, 23.3], "the same from η of 0.2 to 0.6 eV, µΩ·cm": 23.3, "the same for the perfect crystal, which should give zero, µΩ·cm": 0.3, "states at the Fermi level, per eV and atom": 1.3, "the perfect crystal's states there": 1.2}, "LDA": {"the residual resistivity, in µΩ·cm": 22.7, "the same from each cell alone, µΩ·cm": [22.4, 22.6, 23.2], "the same from η of 0.2 to 0.6 eV, µΩ·cm": 23.2, "the same for the perfect crystal, which should give zero, µΩ·cm": 0.3, "states at the Fermi level, per eV and atom": 1.3, "the perfect crystal's states there": 1.2}}, "the methods' range, as % of their mean": 1, "the resistivity over the number of defects for each 100 of all the sites, µΩ·cm": {"r²SCAN": 4.0, "PBEsol": 4.0, "LDA": 3.9}, "each element's rough share of the states at the Fermi level within the atoms' spheres, in r²SCAN, %": {"Rh": 99, "Ar": 1}, "the relaxed cells, in PBEsol": {"density, g/cm³": 11.9, "the perfect crystal's density, g/cm³": 12.7, "swelling over the perfect crystal with as many sites, % by volume (unsure by 0.5 points or more)": 3.0, "the largest principal strain of any cell against the perfect crystal, at equal volumes, % (unsure by up to 2 points)": 0.3, "rms move of the atoms from their sites, Å": 0.09, "shortest and typical distance from an atom of the first element to the nearest of the second, Å": {"Ar–Ar": [2.6, 3.14], "Ar–Rh": [2.5, 2.68], "Rh–Rh": [2.51, 2.61]}}, "the first cell": {"vectors, Å": [[3.813, -9.522, 9.516], [3.824, -7.636, -11.442], [13.346, 5.711, -0.002]], "atoms, Å": [["Ar", 17.31, -11.49, -1.93], ["Ar", 9.41, -7.5, -5.74], ["Ar", 11.5, -11.47, -0.06], ["Ar", 15.4, -7.53, -0.02], ["Ar", 13.26, -11.38, 1.98], ["Ar", 7.61, -3.78, -7.64], ["Ar", 5.79, -9.58, -3.84], ["Ar", 15.18, 0.04, -3.62], ["Ar", 15.23, -0.01, -0.19], ["Ar", 7.68, -1.96, -1.92], ["Ar", 7.6, -3.72, 3.8], ["Ar", 9.44, -3.85, 5.64], ["Rh", 17.16, -3.83, -9.53], ["Rh", 17.16, -5.75, -7.65], ["Rh", 17.19, -7.63, -5.77], ["Rh", 15.29, -11.46, -3.86], ["Rh", 17.19, -9.49, -3.92], ["Rh", 19.09, -7.62, -3.85], ["Rh", 15.27, -13.42, -1.98], ["Rh", 19.13, -9.49, -1.94], ["Rh", 11.51, -5.76, -9.56], ["Rh", 13.38, -3.9, -9.48], ["Rh", 15.33, -1.92, -9.45], ["Rh", 9.47, -9.51, -7.68], ["Rh", 11.51, -7.68, -7.69], ["Rh", 13.38, -5.76, -7.63], ["Rh", 15.27, -3.85, -7.65], ["Rh", 9.49, -11.44, -5.67], ["Rh", 11.37, -9.41, -5.63], ["Rh", 13.35, -7.66, -5.74], ["Rh", 15.27, -5.74, -5.73], ["Rh", 17.13, -3.86, -5.79], ["Rh", 9.53, -13.39, -3.82], ["Rh", 11.37, -11.45, -3.73], ["Rh", 13.37, -9.49, -3.79], ["Rh", 15.26, -7.64, -3.82], ["Rh", 17.13, -5.79, -3.85], ["Rh", 9.5, -15.28, -1.93], ["Rh", 11.44, -13.45, -1.98], ["Rh", 13.47, -11.46, -2.02], ["Rh", 15.27, -9.55, -1.99], ["Rh", 17.24, -7.68, -2.0], ["Rh", 15.26, -11.41, -0.04], ["Rh", 17.24, -9.55, 0.03], ["Rh", 19.06, -7.64, 0.01], ["Rh", 5.69, -7.64, -9.57], ["Rh", 7.61, -5.78, -9.61], ["Rh", 9.7, -3.95, -9.65], ["Rh", 5.72, -9.54, -7.62], ["Rh", 7.56, -7.6, -7.72], ["Rh", 9.62, -5.72, -7.71], ["Rh", 11.51, -3.89, -7.65], ["Rh", 13.33, -1.93, -7.65], ["Rh", 15.28, -0.01, -7.58], ["Rh", 5.73, -11.53, -5.82], ["Rh", 7.62, -9.59, -5.79], ["Rh", 11.53, -5.71, -5.71], ["Rh", 13.38, -3.85, -5.74], ["Rh", 15.25, -1.98, -5.76], ["Rh", 7.66, -11.53, -3.83], ["Rh", 9.48, -9.57, -3.77], ["Rh", 11.49, -7.61, -3.79], ["Rh", 13.38, -5.73, -3.82], ["Rh", 15.31, -3.83, -3.85], ["Rh", 7.61, -13.36, -1.93], ["Rh", 9.45, -11.47, -1.95], ["Rh", 11.43, -9.47, -1.97], ["Rh", 13.32, -7.6, -1.95], ["Rh", 15.27, -5.67, -1.99], ["Rh", 17.15, -3.85, -1.87], ["Rh", 7.6, -15.27, -0.01], ["Rh", 9.41, -13.42, -0.08], ["Rh", 13.45, -9.41, -0.09], ["Rh", 17.24, -5.67, 0.01], ["Rh", 15.31, -9.53, 1.92], ["Rh", 17.25, -7.61, 1.98], ["Rh", 3.8, -7.65, -7.61], ["Rh", 5.65, -5.78, -7.66], ["Rh", 5.72, -7.61, -5.79], ["Rh", 7.52, -5.71, -5.69], ["Rh", 9.61, -3.94, -5.62], ["Rh", 11.54, -1.95, -5.69], ["Rh", 13.34, -0.02, -5.75], ["Rh", 7.61, -7.58, -3.72], ["Rh", 9.55, -5.68, -3.72], ["Rh", 11.46, -3.85, -3.8], ["Rh", 13.33, -2.01, -3.81], ["Rh", 5.74, -11.5, -1.87], ["Rh", 7.68, -9.51, -1.83], ["Rh", 9.53, -7.61, -1.92], ["Rh", 11.47, -5.75, -1.9], ["Rh", 13.33, -3.85, -1.91], ["Rh", 15.26, -2.1, -1.93], ["Rh", 7.66, -11.44, -0.01], ["Rh", 9.49, -9.47, 0.02], ["Rh", 11.47, -7.66, -0.01], ["Rh", 13.31, -5.7, 0.0], ["Rh", 15.25, -3.84, 0.02], ["Rh", 7.65, -13.34, 1.9], ["Rh", 9.41, -11.35, 1.98], ["Rh", 11.33, -9.41, 1.95], ["Rh", 13.32, -7.66, 1.94], ["Rh", 15.26, -5.66, 1.97], ["Rh", 17.18, -3.82, 1.9], ["Rh", 13.36, -9.44, 3.89], ["Rh", 15.27, -7.62, 3.77], ["Rh", 17.17, -5.7, 3.79], ["Rh", 3.84, -5.73, -5.74], ["Rh", 5.64, -3.8, -5.66], ["Rh", 7.54, -1.83, -5.55], ["Rh", 3.81, -7.64, -3.83], ["Rh", 5.67, -5.75, -3.81], ["Rh", 7.61, -3.88, -3.88], ["Rh", 9.61, -1.92, -3.91], ["Rh", 11.47, 0.0, -3.83], ["Rh", 13.3, 1.98, -3.83], ["Rh", 5.73, -7.58, -1.84], ["Rh", 7.62, -5.67, -1.88], ["Rh", 9.61, -3.87, -1.88], ["Rh", 11.41, -1.93, -1.92], ["Rh", 13.19, -0.03, -1.91], ["Rh", 5.74, -9.55, -0.02], ["Rh", 7.62, -7.62, -0.01], ["Rh", 9.56, -5.72, 0.0], ["Rh", 11.46, -3.83, -0.01], ["Rh", 13.3, -1.98, -0.01], ["Rh", 5.74, -11.42, 1.91], ["Rh", 7.61, -9.5, 1.91], ["Rh", 9.52, -7.61, 1.89], ["Rh", 11.46, -5.74, 1.9], ["Rh", 13.37, -3.83, 1.89], ["Rh", 15.25, -1.96, 1.94], ["Rh", 7.6, -11.41, 3.81], ["Rh", 9.49, -9.48, 3.84], ["Rh", 11.45, -7.61, 3.82], ["Rh", 13.36, -5.72, 3.79], ["Rh", 15.27, -3.8, 3.82], ["Rh", 13.38, -7.62, 5.7], ["Rh", 15.26, -5.7, 5.68], ["Rh", 17.17, -3.81, 5.7], ["Rh", 5.75, -13.29, 3.77], ["Rh", 3.84, -3.75, -3.8], ["Rh", 5.64, -1.86, -3.82], ["Rh", 7.6, 0.07, -3.82], ["Rh", 3.94, -5.73, -1.91], ["Rh", 5.68, -3.84, -1.9], ["Rh", 9.61, 0.04, -1.91], ["Rh", 11.46, 1.93, -1.92], ["Rh", 13.32, 3.82, -1.92], ["Rh", 3.87, -7.7, 0.0], ["Rh", 5.7, -5.71, 0.03], ["Rh", 7.64, -3.86, 0.1], ["Rh", 9.63, -1.92, 0.04], ["Rh", 11.47, -0.01, 0.01], ["Rh", 13.3, 1.96, 0.01], ["Rh", 5.72, -7.63, 1.9], ["Rh", 7.63, -5.78, 1.86], ["Rh", 9.62, -3.83, 1.86], ["Rh", 11.48, -1.92, 1.9], ["Rh", 13.33, -0.01, 1.93], ["Rh", 5.7, -9.51, 3.81], ["Rh", 7.6, -7.59, 3.8], ["Rh", 9.58, -5.82, 3.74], ["Rh", 11.5, -3.82, 3.74], ["Rh", 13.34, -1.91, 3.79], ["Rh", 15.26, -0.03, 3.75], ["Rh", 5.72, -11.41, 5.69], ["Rh", 7.6, -9.49, 5.72], ["Rh", 9.52, -7.58, 5.71], ["Rh", 11.5, -5.76, 5.7], ["Rh", 13.32, -3.81, 5.72], ["Rh", 15.26, -1.91, 5.68], ["Rh", 11.46, -7.67, 7.6], ["Rh", 13.35, -5.77, 7.54], ["Rh", 15.31, -3.8, 7.52], ["Rh", 1.92, -3.61, -1.9], ["Rh", 3.85, -1.86, -1.9], ["Rh", 5.67, 0.06, -1.91], ["Rh", 3.83, -3.73, -0.01], ["Rh", 5.67, -1.88, 0.05], ["Rh", 7.64, 0.04, 0.01], ["Rh", 9.56, 1.92, -0.01], ["Rh", 11.49, 3.76, -0.01], ["Rh", 3.82, -5.73, 1.92], ["Rh", 5.64, -3.82, 1.84], ["Rh", 7.64, -1.84, 1.8], ["Rh", 9.58, 0.02, 1.85], ["Rh", 11.45, 1.9, 1.91], ["Rh", 3.8, -7.64, 3.79], ["Rh", 5.66, -5.77, 3.8], ["Rh", 9.62, -1.79, 3.73], ["Rh", 11.45, 0.02, 3.8], ["Rh", 5.69, -7.64, 5.7], ["Rh", 7.53, -5.84, 5.76], ["Rh", 11.48, -1.86, 5.69], ["Rh", 5.69, -9.53, 7.61], ["Rh", 7.58, -7.64, 7.62], ["Rh", 9.53, -5.79, 7.65], ["Rh", 1.88, -1.9, 0.01], ["Rh", 3.8, 0.0, -0.01], ["Rh", 5.72, 1.86, -0.03], ["Rh", 1.9, -3.77, 1.94], ["Rh", 3.77, -1.9, 1.9], ["Rh", 5.72, 0.01, 1.9], ["Rh", 3.84, -3.83, 3.79], ["Rh", 3.8, -5.73, 5.7], ["Rh", 3.8, -7.63, 7.6], ["Rh", 20.95, -11.45, -1.93]]}, "run_times": ["relaxations with the learned potential PET-MAD, and not DFT, 4 runs (208 atoms): 39 to 54 s each on 4 vCPUs (AMD EPYC, Intel Xeon).", "PBEsol relaxation, in VASP, 7 runs (208 atoms): 788 to 9,865 s each on 32 vCPUs (AMD EPYC, Intel Xeon).", "r²SCAN single point with optical matrix elements, in VASP, 6 runs (208 atoms): 2,465 to 5,046 s each on 32 vCPUs (AMD EPYC).", "PBEsol single point with optical matrix elements, in VASP, 6 runs (208 atoms): 1,540 to 4,716 s each on 32 vCPUs (AMD EPYC, Intel Xeon).", "LDA single point with optical matrix elements, in VASP, 6 runs (208 atoms): 1,987 to 5,330 s each on 32 vCPUs (AMD EPYC, Intel Xeon)."]}